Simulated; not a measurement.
{"formula": "Sr3LaRhO6", "space_group": "R-3c", "property": "electric field gradients and quadrupole couplings", "method": {"name": "r²SCAN", "program": "dft", "known_error": "In our tests on 74 crystals, 83 quadrupole couplings of various elements lay typically 10% from the measured ones, and within 25% four times in five, though small ones can be far off."}, "notes": ["The gradients are for atoms at rest. Vzz is the tensor's principal value of largest size. A coupling is the size of eQVzz/h, for the isotope's tabulated quadrupole moment Q (Stone, IAEA, INDC(NDS)-0833, 2021).", "The remaining notes are on the crystal's structure and ground state.", "In our tests on compounds of Rh, Ir, Pd, Pt or Au with oxygen or a halogen, the gap in r²SCAN was typically 30 to 50% narrower than HSE06's, which may itself be too wide."], "values": {"sites": {"Sr": {"Vzz_1e21_V_per_m2": -6.18, "asymmetry": 0.52, "isotope": "87Sr", "quadrupole_coupling_size_MHz": 45.6, "highest_NQR_line_MHz": 7.43}, "La": {"Vzz_1e21_V_per_m2": -38.5, "asymmetry": 0.0, "Vzz_axis": "along c", "isotope": "139La", "quadrupole_coupling_size_MHz": 192, "highest_NQR_line_MHz": 41.1}, "Rh": {"Vzz_1e21_V_per_m2": 3.17, "asymmetry": 0.0}, "O": {"Vzz_1e21_V_per_m2": 8.8, "asymmetry": 0.25, "isotope": "17O", "quadrupole_coupling_size_MHz": 5.44, "highest_NQR_line_MHz": 1.61}}}, "structure": {"cell": {"a": 9.831, "c": 11.695}, "sites": [["Sr", "18e", 0.3714, 0, 0.25], ["La", "6a", 0, 0, 0.25], ["Rh", "6b", 0, 0, 0], ["O", "36f", 0.0263, 0.1853, 0.395]], "relaxed_in": "r²SCAN", "starting_structure": "a guess, made by putting other elements into another crystal's structure, and relaxing or resizing it with learned potentials"}, "ground_state": {"method": "r²SCAN", "program": "dft", "energy_above_hull_meV_per_atom": 0, "magnetic_order": "none"}, "run_times": {"this_property": ["r²SCAN single point with electric field gradients (22 atoms, 128 k-points): 20 s on 4 vCPUs (AMD EPYC)."]}}